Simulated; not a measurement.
{"formula": "CsNa3U4Mo2O20", "space_group": "P-1", "property": "elastic stiffness", "method": {"name": "r²SCAN, from the stresses under strains of about 1% with the atoms relaxed, at 0 K", "program": "dft", "known_error": "In our tests of r²SCAN on semiconductors and insulators without moments, the bulk modulus was typically 6% from the measured one (167 crystals), and the shear modulus 4%, mostly too high (57)."}, "notes": ["The constants are the independent ones, in Voigt's notation, with x along a and y in the plane of a and b.", "The first three moduli are a polycrystal's, as Hill's means of Reuss's and Voigt's bounds, and they give the sound speeds and the Debye temperature. The hydrostatic bulk modulus is a single crystal's, in the limit of zero pressure. The minimum conductivity is Cahill's estimate of what vibrations alone would carry in the same solid fully disordered, at high temperature, and isn't the crystal's.", "An elastically stable crystal can still have unstable vibrations.", "The values leave out spin–orbit coupling.", "The remaining notes are on the crystal's structure and ground state.", "Where empty 5f levels set the gap, that in r²SCAN can be far narrower than a hybrid functional's, and we haven't tested it against measurement.", "With spin–orbit coupling a gap in r²SCAN is usually too narrow, so it needn't be nearer the real one than the gap without."], "caution": "Some of these results are doubtful; see the notes after them.", "structure": {"cell": {"a": 6.509, "b": 6.915, "c": 11.394, "alpha": 84.61, "beta": 76.43, "gamma": 80.3}, "sites": [["Cs", "1a", 0, 0, 0], ["Na", "1b", 0, 0, 0.5], ["Na", "2i", 0.0559, 0.4773, 0.6663], ["U", "2i", 0.462, 0.7641, 0.2454], ["U", "2i", 0.4932, 0.258, 0.4345], ["Mo", "2i", 0.3928, 0.3214, 0.1008], ["O", "2i", 0.1249, 0.4041, 0.116], ["O", "2i", 0.1741, 0.7703, 0.3002], ["O", "2i", 0.1978, 0.3081, 0.4675], ["O", "2i", 0.2129, 0.7871, 0.6084], ["O", "2i", 0.2528, 0.2474, 0.8149], ["O", "2i", 0.4085, 0.0635, 0.1289], ["O", "2i", 0.4379, 0.6618, 0.0521], ["O", "2i", 0.4565, 0.4214, 0.6033], ["O", "2i", 0.4653, 0.9574, 0.3929], ["O", "2i", 0.4837, 0.3895, 0.2271]], "relaxed_in": "r²SCAN", "starting_structure": "a calculated one from the Materials Project"}, "values": {"bulk_modulus_GPa": 41.0, "shear_modulus_GPa": 22.6, "young_modulus_GPa": 57.2, "poisson_ratio": 0.27, "elastically_stable": true, "elastic_constants_GPa": {"C11": 39.5, "C12": 18.4, "C13": 24.9, "C22": 121, "C23": 47.8, "C33": 105, "C44": 33.8, "C55": 16.7, "C66": 21.5, "C14": -0.2, "C15": 0.0, "C16": 4.9, "C24": 0.5, "C25": 2.6, "C26": 16.8, "C34": -5.1, "C35": 7.3, "C36": 13.5, "C45": 9.5, "C46": 4.3, "C56": 0.7}, "density_g_per_cm3": 5.64, "hydrostatic_bulk_modulus_GPa": 32.3, "bulk_modulus_bounds_GPa": [32.3, 49.8], "shear_modulus_bounds_GPa": [19.1, 26.0], "universal_anisotropy_index": 2.4, "bulk_over_shear_modulus": 1.82, "young_moduli_along_x_y_z_GPa": [32.8, 92.6, 69.8], "linear_compressibilities_along_x_y_z_per_TPa": [21.9, 5.08, 3.99], "longitudinal_sound_speed_km_per_s": 3.55, "transverse_sound_speed_km_per_s": 2.0, "mean_sound_speed_km_per_s": 2.23, "debye_temperature_K": 261, "minimum_lattice_thermal_conductivity_W_per_m_K": 0.65}, "ground_state": {"method": "r²SCAN", "program": "dft", "energy_above_hull_meV_per_atom": 0, "magnetic_order": "none"}, "notes_on_the_results": {"notes": ["The crystal is so anisotropic that its polycrystal's moduli are only a rough guide."]}, "run_times": {"this_property": ["r²SCAN relaxation in a fixed cell for the elastic constants, 13 runs (30 atoms, 48 k-points): from 34 s (4 steps) to 71 s (7 steps) on 16 vCPUs (AMD EPYC), summing to 12 min."]}}